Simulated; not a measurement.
{"formula": "Y4NiAg3", "space_group": "P4/mmm", "property": "optical response and colour of a metal", "method": {"name": "r²SCAN", "program": "dft", "known_error": "In our tests on 21 metals, its reflectance near 633 nm missed the measured one by 4 percentage points in the median, but by 19 to 28 in copper, TiN and AuAl₂, and in an earlier test by 38 in VN."}, "notes": ["The spectrum is that of independent particles, without local fields or spin–orbit coupling. The free electrons' damping isn't calculated, but taken as 0.1 eV. The transitions between bands are smeared by 0.1 eV, and their lifetimes, which would smooth peaks and dips, are left out.", "A reflectance is a flat surface's at normal incidence, and the colour is that of its mirror reflection in daylight. They and ε are means over polarisations. The film is free-standing and has that mean ε, and the sunlight is AM1.5G. The sphere is far smaller than the wavelength, and a value for a range is a mean over photon energy. The dip is the lowest clear local minimum from 390 to 750 nm, and its place is only rough.", "r²SCAN puts the filled d bands of Ag too high, so any transitions from them begin too low, in a true metal by some tenths of an eV.", "The lowest plasmon is taken as the first energy at which ε₁ rises through zero with an ε₂ under 2, or under 5 if that zero is sharp. The strongest peak of energy loss can lie far higher. Over 8 eV ε₁ often grazes zero, so the plasmon can be many eV wide, and another zero could have counted. Its energy hasn't been tested against measurement."], "values": {"unscreened_plasma_energy_of_free_electrons_eV": 5.08, "polarisation_of_plasmon_and_onset": "none, as they are those of the mean ε", "lowest_plasmon_eV": 11.62, "interband_onset_eV": null, "reflectance_percent": {"450 nm": 37, "550 nm": 40, "633 nm": 49, "650 nm": 50}, "permittivity_at_633_nm": {"ε1": -3.3, "ε2": 7.5}, "dip_in_reflectance": {"wavelength_nm": 390, "reflectance_percent": 29}, "interband_ε2": {"0.5 eV": 55, "0.75 eV": 37, "1 eV": 20, "1.25 eV": 11, "1.5 eV": 6.5, "2 eV": 7.1, "3 eV": 6.0, "5 eV": 6.7}, "plasmonic_quality_−ε1/ε2_at_633_nm": 0.44, "colour_CIELAB": {"L*": 71, "a*": 5, "b*": 7, "C*": 9}, "sunlight_absorbed_by_an_opaque_piece_percent": 39, "daylight_through_a_10_nm_film_percent": 50, "width_of_hyperbolic_range_eV": 0.0, "absorption_of_a_small_sphere_in_water_um2_per_um3": {"400 to 700 nm": 31, "700 to 1350 nm": 8.2}, "mean_interband_ε2_from_800_to_2500_nm": 24}, "structure": {"cell": {"a": 3.535, "c": 14.474}, "sites": [["Y", "2g", 0, 0, 0.1116], ["Y", "2g", 0, 0, 0.3712], ["Ni", "1c", 0.5, 0.5, 0], ["Ag", "1d", 0.5, 0.5, 0.5], ["Ag", "2h", 0.5, 0.5, 0.2428]], "relaxed_in": "r²SCAN", "starting_structure": "a calculated one from the Alexandria database"}, "ground_state": {"method": "r²SCAN", "program": "dft", "energy_above_hull_meV_per_atom": 26, "magnetic_order": "none"}, "notes_on_the_results": {"notes": ["The free electrons' plasma energy is 5.08 eV (5.1 across c and 5.0 along c). The mean ε₁ first rises through zero at 2.54 eV, but with an ε₂ of 7.2 that is too damped to count as a plasmon. The lowest zero that is sharp, or has little loss, is the plasmon at 11.62 eV.", "Up to 8 eV, the mean ε₂ of the transitions between bands has local peaks of 8.6 at 4.3 eV and 6.8 at 6.1 eV. It is already over 1 at 0.3 eV, the lowest energy that is looked at, so no onset is given. A clear window, in which it stays under 1 just above the plasmon, is looked for only where the plasmon lies under 5 eV.", "At 633 nm, depending on the polarisation, it reflects 47% across c and 53% along c, a contrast of 6 points.", "The absorption of a small sphere of it in water has no strong, clear peak between 0.5 and 5 eV, but rises to 70 μm² per μm³ by 5 eV. The sphere's plasmon needs ε₁ near −3.5 and a small ε₂.", "From 5.24 eV to 5.63 eV, ε₁ is negative for one polarisation and positive for another, and that is the widest of several such stretches. But to count as hyperbolic it has to be larger in size than ε₂ in both, and no such range is 0.05 eV wide. Within that stretch it comes nearest at 5.41 eV, where ε is −0.71 + 5.3i across c and 0.77 + 5.6i along c."]}, "run_times": {"this_property": ["r²SCAN single point with independent-particle optics (8 atoms, 324 k-points, 162-point k-mesh for the optics, 140 bands, k·p interpolation between the k-points): 41 s on 4 vCPUs (AMD EPYC)."]}}